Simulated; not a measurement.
{"material": "amorphous As₃₁Se₅₈Te₁₁", "family": "selector and phase-change alloys", "design": {"base": "Se", "second": "As", "second_percent": 31, "third": "Te", "third_percent": 11, "fourth": null, "fourth_percent": 0}, "nominal_atomic_percent": {"As": 31.0, "Se": 58.0, "Te": 11.0}, "method": "One cell of this glass, which learned potentials quenched from the melt and DFT then relaxed. One cell's values scatter about the glass's. The melts were cooled under a load, which was chosen to bring six trial glasses near their measured densities. So fast a quench leaves more disorder than a real glass has, and the composition may really crystallise or unmix. VASP then calculated the cells in r²SCAN+rVV10 at one k-point, without spin. A learned potential proposes how the ions follow a strain or a field, and directions in which it slides are pinned. That can leave one cell's modulus a fifth too high. The moduli are Voigt's averages, an upper bound. Neighbours are counted within 0.4 Å of the sum of their covalent radii but not across four-membered rings, and their means are over the atoms. The mean bond length averages each kind of bond's median. The formation energy is from the elements' crystals and molecules, with no correction. The electrons' responses are plain r²SCAN's. The spectrum is of independent electrons on a finer mesh, with the empty bands raised by HSE06's shift. Tauc's line is fitted where α is 100,000 to 400,000 per cm. The index is at 1550 nm, from that spectrum alone. The index leaves out the defects' absorption, below the Tauc gap or under 0.25 eV in r²SCAN. A nearly gapless cell's index can be a fifth from the others'.", "check_against_measurements": {"summary": "Against measurements on chalcogenide films and glasses, this method's mean error, and its root-mean-square error in a change, were: density 3% low and 4% (32 cases, and 1 with no value); Young's modulus 14% low and 20% (32 cases); index 7% high and 11% (18 cases); dielectric constant κ 4% high and 24% (8 cases, and 2 with no value); Tauc gap 22% low and 29% (27 cases). Over amorphous materials of all sorts, they were 1% high and 2% for 50 bond lengths, and 1% high and 13% for 53 coordination numbers. Between like materials the Tauc gap did no better than predicting no change. There were too few cases to judge dielectric constant κ. No formation energy or thermal conductivity was compared.", "properties": {"density": {"bar": "met", "least_change_taken_as_resolved": "10%"}, "Young's modulus": {"bar": "missed, with an error in a change of 20%, against a bar of 13% and 44% for predicting no change", "least_change_taken_as_resolved": "22%"}, "refractive index": {"bar": "missed, with an error in a change of 11%, against a bar of 3.5% and 22% for predicting no change", "least_change_taken_as_resolved": "13%"}, "mean bond length": {"bar": "missed, with an error in a change of 2.7% among films, against a bar of 2% and 22% for predicting no change", "least_change_taken_as_resolved": "4%"}, "mean coordination number": {"bar": "missed, with an error in a change of 13% (15% among films), against a bar of 10% and 69% for predicting no change", "least_change_taken_as_resolved": "17%"}}, "failed": {"Tauc gap, between like materials": "an error in a change of 29%, against a bar of 9% and 24% for predicting no change"}}, "atoms_in_the_cell": {"As": 30, "Se": 57, "Te": 11}, "density_g_per_cm3": 4.503, "youngs_modulus_gpa": 13.216, "mean_coordination": 2.306, "mean_bond_length_angstrom": 2.457, "formation_energy_ev_per_atom": -0.016, "static_dielectric_constant": 11.211, "refractive_index": 2.906, "tauc_gap_ev": 1.441, "bulk_modulus_gpa": 12.175, "shear_modulus_gpa": 5.009, "electronic_dielectric_constant": 8.039, "hse06_gap_between_levels_at_gamma_ev": 1.604, "failures": [], "structure_from_the_learned_potential": {"cubic_cell_side_angstrom": 14.286, "positions_angstrom": {"As": [[2.941, 8.511, 1.308], [8.357, 10.888, 1.85], [6.354, 1.357, 13.997], [1.211, 9.431, 12.522], [5.612, 11.015, 7.405], [13.567, 10.857, 9.949], [12.892, 13.539, 7.676], [8.026, 6.385, 6.718], [1.561, 10.365, 4.03], [9.627, 0.074, 13.391], [1.975, 2.751, 8.422], [3.402, 4.859, 5.73], [9.258, 7.916, 11.827], [10.889, 8.973, 0.533], [8.331, 2.645, 9.234], [6.525, 2.119, 6.401], [13.163, 6.322, 7.342], [0.011, 3.624, 13.168], [2.603, 1.452, 11.872], [0.204, 4.444, 4.501], [11.87, 13.43, 2.113], [12.468, 6.545, 12.847], [6.852, 5.629, 10.182], [12.186, 3.459, 1.907], [11.212, 13.314, 10.651], [1.846, 12.107, 6.932], [4.301, 12.755, 13.167], [11.105, 6.693, 4.571], [5.247, 8.39, 5.71], [0.834, 5.454, 10.314]], "Se": [[12.099, 2.083, 3.782], [0.768, 13.448, 1.809], [2.105, 13.431, 12.493], [2.512, 10.564, 10.794], [13.564, 10.677, 4.691], [8.77, 2.869, 6.864], [10.96, 12.461, 0.138], [0.686, 7.696, 9.349], [2.465, 4.404, 3.574], [6.031, 3.415, 9.542], [5.059, 8.866, 12.497], [4.463, 13.581, 1.196], [7.755, 13.823, 0.489], [6.055, 10.195, 1.654], [14.049, 1.166, 6.902], [4.714, 4.29, 12.697], [3.298, 2.533, 6.399], [8.904, 5.762, 4.548], [8.914, 13.248, 11.341], [9.136, 4.922, 9.972], [6.794, 5.488, 12.644], [13.538, 4.448, 8.813], [5.487, 0.262, 12.018], [10.928, 8.471, 6.221], [9.488, 9.944, 13.093], [3.831, 12.343, 8.278], [5.176, 10.723, 4.993], [12.14, 4.237, 12.253], [13.653, 2.054, 0.588], [11.202, 11.157, 9.592], [7.604, 8.643, 6.03], [2.071, 10.504, 0.195], [1.226, 8.187, 2.981], [3.227, 1.059, 9.569], [5.249, 7.082, 3.656], [13.533, 10.803, 12.373], [11.817, 4.871, 5.986], [0.673, 6.487, 5.745], [13.579, 5.362, 2.479], [7.401, 12.7, 7.496], [10.651, 6.605, 0.136], [10.021, 7.086, 7.928], [8.089, 11.762, 4.107], [2.593, 13.322, 5.024], [11.502, 7.675, 10.949], [9.342, 8.729, 2.36], [2.124, 6.792, 14.09], [5.677, 5.04, 4.766], [6.393, 0.408, 8.181], [0.257, 1.999, 11.407], [14.27, 13.154, 9.66], [11.037, 0.438, 8.721], [6.678, 0.801, 4.389], [8.038, 2.326, 12.524], [1.986, 9.729, 6.32], [7.845, 3.599, 1.969], [2.967, 4.819, 9.381]], "Te": [[2.566, 0.95, 1.421], [6.442, 8.073, 0.167], [12.927, 11.042, 2.262], [8.967, 1.575, 3.552], [8.109, 8.995, 9.663], [3.119, 8.385, 9.611], [10.212, 13.197, 4.366], [3.635, 4.858, 0.61], [6.439, 10.597, 11.219], [9.533, 3.339, 0.149], [0.317, 0.252, 4.374]]}}, "structure_relaxed_by_dft": {"cubic_cell_side_angstrom": 14.433, "positions_angstrom": {"As": [[2.752, 8.371, 1.146], [8.487, 10.994, 1.884], [6.597, 1.341, 14.391], [1.159, 9.375, 12.204], [5.62, 11.026, 7.392], [13.31, 10.929, 9.887], [12.838, 13.809, 7.676], [8.115, 6.521, 6.622], [1.525, 10.361, 3.843], [10.051, 0.27, 14.197], [2.428, 3.637, 8.35], [3.566, 5.423, 5.318], [9.435, 7.988, 12.053], [10.997, 8.995, 0.539], [8.262, 3.033, 9.88], [6.309, 1.468, 7.429], [13.221, 5.886, 7.312], [14.244, 3.387, 13.091], [2.514, 1.611, 11.627], [0.336, 3.837, 4.672], [12.912, 13.631, 1.689], [12.618, 6.472, 12.922], [6.5, 5.918, 10.486], [12.262, 3.562, 1.74], [11.721, 13.895, 10.977], [2.027, 12.197, 6.776], [4.595, 13.246, 13.048], [11.224, 5.954, 4.364], [5.514, 8.601, 5.421], [0.388, 5.854, 10.404]], "Se": [[11.705, 2.198, 3.567], [0.745, 13.122, 1.111], [2.543, 13.62, 11.892], [2.486, 10.489, 10.478], [13.794, 10.799, 4.816], [8.249, 2.934, 7.469], [11.525, 12.721, 14.315], [0.824, 7.658, 8.765], [2.774, 3.422, 4.304], [5.924, 3.53, 10.284], [5.114, 9.47, 12.431], [4.106, 13.97, 0.931], [7.922, 13.75, 0.435], [6.112, 10.579, 1.595], [14.166, 1.183, 6.773], [4.962, 4.25, 13.318], [4.481, 4.628, 7.44], [8.912, 5.394, 4.607], [9.549, 0.074, 11.824], [8.83, 5.42, 10.065], [6.717, 5.872, 12.954], [13.625, 4.257, 9.037], [5.731, 0.775, 12.19], [11.313, 7.945, 5.713], [9.708, 10.072, 13.207], [4.085, 12.762, 7.966], [5.434, 10.974, 4.957], [12.056, 4.17, 12.442], [13.443, 1.869, 0.385], [11.063, 11.753, 9.999], [7.894, 8.745, 5.762], [2.009, 10.28, 14.258], [1.027, 8.213, 2.883], [3.092, 1.455, 9.253], [5.476, 7.576, 3.242], [13.81, 10.973, 12.263], [12.051, 4.303, 5.945], [0.787, 5.856, 5.93], [14.151, 4.853, 2.553], [7.726, 12.309, 7.711], [10.828, 6.614, 0.111], [10.259, 7.023, 7.629], [8.359, 11.878, 4.137], [2.559, 13.578, 4.854], [11.632, 7.675, 11.051], [9.38, 8.765, 2.341], [1.902, 6.548, 14.247], [5.822, 5.509, 4.317], [7.029, 14.082, 9.011], [0.081, 1.712, 11.403], [14.38, 13.08, 9.419], [11.45, 0.848, 9.003], [6.681, 0.379, 5.334], [8.422, 2.752, 13.587], [2.218, 9.827, 6.113], [7.256, 2.495, 2.829], [2.529, 4.759, 10.502]], "Te": [[1.974, 0.975, 0.805], [6.275, 8.489, 0.023], [12.428, 11.213, 2.719], [8.963, 1.436, 4.55], [8.286, 8.928, 9.834], [3.196, 8.291, 9.415], [10.323, 13.481, 3.754], [3.54, 4.873, 0.855], [6.766, 10.861, 11.079], [8.333, 4.184, 1.33], [0.246, 0.183, 4.491]]}}, "run_times": ["melt and quench on a learned NEP in LAMMPS, and an anneal on PET-MAD-S 1.6, 6 runs (98 to 102 atoms): 890 to 1,255 s each on 4 vCPUs (AMD EPYC).", "r²SCAN+rVV10 relaxation in VASP, 6 runs (98 to 102 atoms): 432 to 1,828 s each on 16 vCPUs (AMD EPYC, Intel Xeon).", "r²SCAN response to a field in VASP, 4 runs (98 to 102 atoms): 1,285 to 3,753 s each on 16 vCPUs (AMD EPYC, Intel Xeon).", "r²SCAN+rVV10 force constants in VASP, 4 runs (98 to 102 atoms): 477 to 758 s each on 16 vCPUs (AMD EPYC, Intel Xeon).", "r²SCAN+rVV10 elastic constants in VASP, 6 runs (98 to 102 atoms): 671 to 1,353 s each on 16 vCPUs (AMD EPYC, Intel Xeon).", "HSE06 levels in VASP, 4 runs (98 to 102 atoms): 173 to 271 s each on 16 vCPUs (AMD EPYC, Intel Xeon).", "r²SCAN optical spectrum in VASP, 4 runs (98 to 102 atoms): 404 to 772 s each on 16 vCPUs (AMD EPYC, Intel Xeon)."]}